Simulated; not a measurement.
{"material": "amorphous C₃₅N₃₁Si₂₇O₇ at 2.504 g/cm³", "family": "covalent amorphous films", "design": {"base": "C", "second": "N", "second_percent": 31, "third": "Si", "third_percent": 27, "fourth": "O", "fourth_percent": 7, "packing": 81}, "nominal_atomic_percent": {"C": 35.0, "N": 31.0, "O": 7.0, "Si": 27.0}, "method": "One cell of this glass, which learned potentials quenched from the melt and DFT then relaxed. One cell's values scatter about the glass's. Springs hindered gas molecules from forming while it was hot, and O from bonding to C or H. The density is an input. So fast a quench leaves far more dangling bonds than a real film has, and the composition may really crystallise or unmix. VASP then calculated the cells in r²SCAN+rVV10 at one k-point, without spin. A cell counts as relaxed if no force is over 0.15 eV/Å. A learned potential proposes how the ions follow a strain or a field, and directions in which it slides are pinned. That can leave one cell's modulus a fifth too high. The moduli are Voigt's averages, an upper bound. Neighbours are counted within 0.4 Å of the sum of their covalent radii but not across four-membered rings, and their means are over the atoms other than hydrogen. The mean bond length averages each kind of bond's median, and leaves out bonds to hydrogen. The formation energy is from the elements' crystals and molecules, whose runs had their own cutoff and k-meshes, with no correction. The electrons' responses are plain r²SCAN's. The spectrum is of independent electrons on a finer mesh, with the empty bands raised by HSE06's shift. The index is at 633 nm, from ε∞ in a finite field, with that spectrum's dispersion. A defect's absorption can pull a cell's index below √ε∞.", "check_against_measurements": {"summary": "Against measurements on deposited films, at their measured densities, this method's mean error, and its root-mean-square error in a change, were: Young's modulus 15% high and 31% (9 cases, and 4 with no value); index 31% high and 76% (10 cases, and 7 with no value); dielectric constant κ 4% low and 23% (13 cases, and 1 with no value). Over amorphous materials of all sorts, they were 1% high and 2% for 50 bond lengths, and 1% high and 13% for 53 coordination numbers. The index did no better than predicting no change. No formation energy or thermal conductivity was compared.", "properties": {"Young's modulus": {"bar": "missed, with an error in a change of 31%, against a bar of 22% and 143% for predicting no change", "least_change_taken_as_resolved": "37%"}, "dielectric constant κ": {"bar": "missed, with an error in a change of 23%, against a bar of 15% and 40% for predicting no change", "least_change_taken_as_resolved": "27%"}, "mean bond length": {"bar": "missed, with an error in a change of 2.7% among films, against a bar of 2% and 22% for predicting no change", "least_change_taken_as_resolved": "4%"}, "mean coordination number": {"bar": "missed, with an error in a change of 13% (15% among films), against a bar of 10% and 69% for predicting no change", "least_change_taken_as_resolved": "17%"}}, "failed": {"refractive index": "an error in a change of 76%, against a bar of 3.5% and 18% for predicting no change"}}, "atoms_in_the_cell": {"C": 36, "N": 32, "O": 7, "Si": 28}, "density_g_per_cm3": 2.504, "youngs_modulus_gpa": 140.749, "mean_coordination": 3.107, "mean_bond_length_angstrom": 1.645, "formation_energy_ev_per_atom": -0.386, "pressure_gpa": 3.965, "bulk_modulus_gpa": 109.328, "shear_modulus_gpa": 54.748, "hse06_gap_between_levels_at_gamma_ev": 1.082, "failures": ["It gave no response to a field. Its ε∞ was very uneven or far too large, as a level in the gap can make it, and is left out."], "structure_from_the_learned_potential": {"cubic_cell_side_angstrom": 10.566, "positions_angstrom": {"C": [[9.944, 2.857, 8.698], [4.429, 5.55, 7.708], [3.236, 8.578, 7.566], [4.152, 6.719, 8.615], [0.775, 5.298, 3.393], [2.349, 7.764, 9.722], [0.073, 9.996, 8.332], [3.246, 6.646, 9.709], [0.668, 2.951, 8.684], [0.138, 7.789, 3.134], [7.88, 3.048, 3.924], [7.596, 6.669, 3.882], [0.942, 7.714, 2.037], [7.022, 0.353, 9.596], [4.467, 8.144, 8.27], [0.56, 8.551, 0.942], [7.704, 5.493, 3.556], [1.898, 8.137, 5.559], [9.718, 8.899, 2.838], [0.564, 4.884, 0.998], [4.738, 0.581, 5.989], [3.195, 8.489, 6.12], [10.002, 9.229, 1.448], [2.223, 8.572, 8.534], [1.936, 7.116, 4.653], [5.718, 10.375, 8.785], [0.028, 5.713, 0.093], [0.619, 6.626, 4.101], [5.383, 8.906, 8.917], [4.43, 2.152, 3.164], [8.015, 4.16, 3.189], [1.122, 5.49, 2.11], [0.954, 9.196, 8.996], [1.162, 8.493, 10.28], [10.24, 6.275, 5.248], [8.701, 9.748, 3.298]], "N": [[7.913, 9.707, 4.443], [5.295, 2.368, 8.259], [7.517, 0.919, 6.841], [1.665, 1.969, 0.911], [10.046, 0.562, 5.513], [10.27, 3.809, 1.096], [9.442, 10.532, 8.729], [0.215, 2.471, 3.405], [9.151, 10.043, 0.827], [3.112, 2.976, 6.844], [8.741, 2.758, 8.631], [4.589, 9.873, 3.638], [3.11, 10.259, 1.807], [4.818, 1.415, 0.522], [3.113, 3.761, 9.591], [1.733, 0.928, 6.819], [2.346, 1.021, 4.44], [5.897, 9.403, 1.03], [7.885, 1.922, 4.334], [9.032, 1.919, 1.532], [9.738, 6.251, 10.097], [4.993, 3.147, 3.331], [4.66, 5.717, 6.458], [0.65, 3.042, 5.683], [9.773, 5.111, 5.431], [0.694, 8.69, 6.035], [7.962, 8.243, 9.673], [1.827, 6.688, 1.818], [5.708, 8.144, 5.361], [2.905, 1.064, 9.515], [3.176, 6.569, 4.262], [4.464, 7.51, 2.032]], "O": [[7.642, 4.266, 0.431], [9.817, 7.087, 7.891], [6.428, 6.717, 0.435], [8.329, 8.062, 6.268], [5.274, 4.67, 10.12], [3.636, 4.993, 1.639], [7.49, 5.751, 8.841]], "Si": [[7.349, 8.116, 4.948], [0.087, 3.961, 4.379], [4.531, 9.104, 2.091], [0.536, 10.325, 6.618], [8.462, 9.805, 9.877], [5.815, 0.972, 7.259], [3.196, 1.374, 6.009], [6.263, 0.507, 0.755], [1.975, 2.519, 9.843], [6.328, 8.22, 10.4], [4.347, 7.069, 5.501], [8.647, 6.886, 8.966], [9.896, 7.64, 6.386], [8.327, 0.592, 5.363], [3.403, 6.417, 2.486], [8.214, 1.14, 8.376], [0.728, 1.587, 4.75], [0.189, 2.324, 1.732], [1.449, 2.661, 7.08], [8.239, 0.491, 1.953], [4.092, 3.648, 8.099], [4.675, 9.54, 5.278], [4.622, 1.241, 9.381], [3.724, 5.025, 0.015], [6.716, 5.328, 10.238], [3.085, 0.905, 0.671], [8.622, 3.595, 1.497], [3.488, 0.556, 3.282]]}}, "structure_relaxed_by_dft": {"cubic_cell_side_angstrom": 10.566, "positions_angstrom": {"C": [[9.926, 2.93, 8.679], [4.399, 5.571, 7.695], [3.211, 8.627, 7.526], [4.154, 6.745, 8.6], [0.728, 5.283, 3.36], [2.368, 7.827, 9.732], [0.075, 10.038, 8.362], [3.272, 6.678, 9.711], [0.657, 2.945, 8.656], [0.123, 7.775, 3.148], [7.862, 3.026, 3.948], [7.636, 6.658, 3.891], [0.939, 7.732, 2.041], [7.018, 0.38, 9.596], [4.456, 8.175, 8.216], [0.596, 8.61, 0.971], [7.733, 5.475, 3.57], [1.891, 8.161, 5.534], [9.731, 8.904, 2.875], [0.623, 4.83, 0.93], [4.737, 0.54, 6.01], [3.151, 8.49, 6.098], [10.017, 9.248, 1.455], [2.208, 8.604, 8.497], [1.918, 7.107, 4.591], [5.72, 10.398, 8.777], [0.016, 5.738, 0.139], [0.598, 6.594, 4.093], [5.373, 8.924, 8.882], [4.419, 2.186, 3.155], [8.05, 4.144, 3.231], [1.109, 5.463, 2.086], [0.967, 9.235, 9.015], [1.223, 8.538, 10.296], [10.243, 6.214, 5.277], [8.709, 9.743, 3.321]], "N": [[7.926, 9.686, 4.481], [5.287, 2.38, 8.232], [7.542, 0.942, 6.85], [1.657, 1.925, 0.89], [10.067, 0.518, 5.501], [10.286, 3.786, 1.058], [9.478, 0.071, 8.796], [0.224, 2.423, 3.376], [9.112, 9.995, 0.839], [3.102, 2.961, 6.814], [8.713, 2.841, 8.639], [4.658, 9.91, 3.597], [3.126, 10.241, 1.793], [4.802, 1.402, 0.518], [3.105, 3.749, 9.552], [1.736, 0.908, 6.815], [2.362, 0.979, 4.431], [5.879, 9.395, 0.991], [7.82, 1.896, 4.349], [9.019, 1.899, 1.519], [9.619, 6.33, 10.367], [4.959, 3.193, 3.371], [4.591, 5.741, 6.424], [0.64, 3.011, 5.642], [9.752, 5.052, 5.429], [0.712, 8.62, 6.116], [7.948, 8.277, 9.586], [1.787, 6.681, 1.772], [5.732, 8.132, 5.348], [2.902, 1.054, 9.495], [3.128, 6.58, 4.221], [4.464, 7.497, 2.098]], "O": [[7.584, 4.258, 0.512], [9.876, 6.992, 7.977], [6.43, 6.745, 0.417], [8.357, 8.005, 6.32], [5.273, 4.68, 10.099], [3.629, 4.972, 1.598], [7.539, 5.719, 8.883]], "Si": [[7.396, 8.089, 4.98], [0.056, 3.926, 4.332], [4.543, 9.1, 2.069], [0.537, 10.301, 6.639], [8.46, 9.827, 9.858], [5.835, 0.97, 7.267], [3.197, 1.351, 6.003], [6.258, 0.507, 0.747], [1.962, 2.508, 9.822], [6.323, 8.235, 10.34], [4.356, 7.086, 5.467], [8.681, 6.869, 9.051], [9.914, 7.533, 6.461], [8.345, 0.591, 5.381], [3.373, 6.384, 2.419], [8.225, 1.198, 8.404], [0.738, 1.545, 4.722], [0.19, 2.291, 1.701], [1.43, 2.651, 7.052], [8.216, 0.474, 1.965], [4.088, 3.658, 8.054], [4.772, 9.56, 5.218], [4.616, 1.255, 9.366], [3.71, 5.012, 10.531], [6.713, 5.327, 10.259], [3.079, 0.886, 0.648], [8.635, 3.589, 1.504], [3.501, 0.56, 3.259]]}}, "run_times": ["melt and quenches on learned NEPs in LAMMPS, and an anneal on PET-MAD-S 1.6, 6 runs (97 to 103 atoms): 3,163 to 6,055 s each on 4 vCPUs (AMD EPYC, Intel Xeon).", "r²SCAN+rVV10 relaxation in VASP, 5 runs (97 to 103 atoms): 428 to 980 s each on 16 vCPUs (AMD EPYC).", "r²SCAN response to a field in VASP, with no result, 2 runs: 51 to 77 s each on 16 vCPUs (AMD EPYC).", "r²SCAN+rVV10 elastic constants in VASP, 5 runs (97 to 103 atoms): 735 to 1,032 s each on 16 vCPUs (AMD EPYC, Intel Xeon).", "HSE06 levels in VASP, 3 runs (97 to 103 atoms): 98 to 546 s each on 16 vCPUs (AMD EPYC).", "r²SCAN optical spectrum in VASP, 3 runs (97 to 103 atoms): 411 to 654 s each on 16 vCPUs (AMD EPYC, Intel Xeon).", "r²SCAN response to a field in VASP (103 atoms): 2,640 s on 16 vCPUs (AMD EPYC).", "r²SCAN response to a field in VASP (again, by damped steps, as the Born charges had missed their sum rule) (103 atoms): 5,207 s on 16 vCPUs (Intel Xeon).", "r²SCAN+rVV10 force constants in VASP (103 atoms): 684 s on 16 vCPUs (AMD EPYC)."]}